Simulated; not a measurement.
{"series": "Reduction of Ge(IV) with only water's ligands, at a net charge of q, to Ge(II), with a proton for each electron", "what_changes": "the net charge q, by protons", "about": "These values are gathered from the members' own records, and the series may have further members that aren't given here. A pair of members is compared in the methods that have both. The methods disagree on it if two put it in opposite orders, each by more than any stated margin, and it's otherwise too close to tell if one is within that margin. Signs are counted likewise. A percentage is null where the mean size is within the margin. Agreement between methods doesn't show that they're right.", "quantities": [{"quantity": "standard potential against the hydrogen electrode, in V, with 12 outer waters", "methods_and_checks": ["Single points in def2-TZVPD and SMD water, with any CCSD(T) in a local approximation (DLPNO) and near its basis limit, on B3LYP-D4's structures and vibrations of the lowest forms that a learned potential proposed, at 25 °C. Any CCSD(T) has ωB97M-V's outer waters. All methods share their arrangements, which scatter by about 6 kJ/mol a solute, so small differences between members may be chance. Against 76 potentials that were measured, or follow from measured constants, ωB97M-V's values with 12 outer waters were 0.20 V off on average (34% of their mean size), with a mean error of +0.12. The other methods' average misses were: PBE0-D3(BJ) 0.19, r²SCAN-D4 0.31, CCSD(T) 0.08 (on 12). Between like-charged cases that differ only in the ion or the ligand, the 104 changes were off by 35% of their measured mean size, and 96% of the 83 of 0.2 V or more had the right sign. Within one oxidation state, the 46 changes were off by 14% of their measured mean size, and 100% of the 35 of 0.2 V or more had the right sign. The check of ωB97M-V, whose marks were 0.3 V, 50% and 85%, was passed."], "members": [{"member": "q = +1", "note": "[Ge(OH)₃(H₂O)₂]⁺ + 2 H⁺ + 2 e⁻ ⇌ [Ge(OH)(H₂O)₂]⁺ + 2 H₂O.", "ωB97M-V": -0.22, "PBE0-D3(BJ)": -0.22, "r²SCAN-D4": -0.34}, {"member": "q = 0", "note": "[Ge(OH)₄] + 2 H⁺ + 2 e⁻ ⇌ [Ge(OH)₂(H₂O)] + H₂O.", "ωB97M-V": -0.3, "PBE0-D3(BJ)": -0.29, "r²SCAN-D4": -0.36, "CCSD(T)": -0.29}, {"member": "q = −1", "note": "[Ge(OH)₅]⁻ + 2 H⁺ + 2 e⁻ ⇌ [Ge(OH)₃]⁻ + 2 H₂O.", "ωB97M-V": -0.27, "PBE0-D3(BJ)": -0.19, "r²SCAN-D4": -0.34, "CCSD(T)": -0.21}], "agreement": {"margin": 0.05, "all methods": {"on_each_member's_sign": {"agree": 3, "disagree": 0}, "on_each_pair's_order": {"agree": 0, "disagree": 0, "too_close_to_tell": 3}}, "PBE0-D3(BJ) against ωB97M-V": {"on_each_member's_sign": {"agree": 3, "disagree": 0}, "on_each_pair's_order": {"agree": 1, "disagree": 0, "too_close_to_tell": 2}, "mean_difference": 0.03, "mean_absolute_difference_as_percent_of_the_mean_size": 11.4, "mean_absolute_difference_in_changes_between_members_as_percent_of_their_mean_size": 100.0}, "r²SCAN-D4 against ωB97M-V": {"on_each_member's_sign": {"agree": 3, "disagree": 0}, "on_each_pair's_order": {"agree": 0, "disagree": 0, "too_close_to_tell": 3}, "mean_difference": -0.0833, "mean_absolute_difference_as_percent_of_the_mean_size": 31.6, "mean_absolute_difference_in_changes_between_members_as_percent_of_their_mean_size": 75.0}, "CCSD(T) against ωB97M-V": {"on_each_member's_sign": {"agree": 2, "disagree": 0}, "on_each_pair's_order": {"agree": 0, "disagree": 0, "too_close_to_tell": 1}, "mean_difference": 0.035, "mean_absolute_difference_as_percent_of_the_mean_size": 12.3, "mean_absolute_difference_in_changes_between_members_as_percent_of_their_mean_size": null}}}, {"quantity": "standard potential against the hydrogen electrode, in V, with no outer waters", "methods_and_checks": ["Single points in def2-TZVPD and SMD water, with any CCSD(T) in a local approximation (DLPNO) and near its basis limit, on B3LYP-D4's structures and vibrations of the lowest forms that a learned potential proposed, at 25 °C. Each species' form was chosen by ωB97M-V, allowing for outer waters, and so needn't be its lowest without them, or in another method. Against 76 potentials that were measured, or follow from measured constants, ωB97M-V's values with no outer waters were 0.47 V off on average (83% of their mean size), with a mean error of +0.43. The other methods' average misses were: PBE0-D3(BJ) 0.36, r²SCAN-D4 0.27, LC-ωPBE-D3(BJ) 0.44, CCSD(T) 0.29 (on 12). Between like-charged cases that differ only in the ion or the ligand, the 104 changes were off by 29% of their measured mean size, and 99% of the 83 of 0.2 V or more had the right sign. Within one oxidation state, the 46 changes were off by 18% of their measured mean size, and 100% of the 35 of 0.2 V or more had the right sign. The check of ωB97M-V, whose marks were 0.3 V, 50% and 85%, was missed."], "members": [{"member": "q = +1", "note": "[Ge(OH)₃(H₂O)₂]⁺ + 2 H⁺ + 2 e⁻ ⇌ [Ge(OH)(H₂O)₃]⁺ + H₂O.", "ωB97M-V": -0.1, "PBE0-D3(BJ)": -0.11, "r²SCAN-D4": -0.24, "LC-ωPBE-D3(BJ)": -0.24, "CCSD(T)": -0.06}, {"member": "q = 0", "note": "[Ge(OH)₄] + 2 H⁺ + 2 e⁻ ⇌ [Ge(OH)₂(H₂O)] + H₂O.", "ωB97M-V": -0.28, "PBE0-D3(BJ)": -0.3, "r²SCAN-D4": -0.38, "LC-ωPBE-D3(BJ)": -0.41, "CCSD(T)": -0.27}, {"member": "q = −1", "note": "[Ge(OH)₅]⁻ + 2 H⁺ + 2 e⁻ ⇌ [Ge(OH)₃]⁻ + 2 H₂O.", "ωB97M-V": -0.14, "PBE0-D3(BJ)": -0.11, "r²SCAN-D4": -0.24, "LC-ωPBE-D3(BJ)": -0.21, "CCSD(T)": -0.07}], "agreement": {"margin": 0.05, "all methods": {"on_each_member's_sign": {"agree": 3, "disagree": 0}, "on_each_pair's_order": {"agree": 2, "disagree": 0, "too_close_to_tell": 1}}, "PBE0-D3(BJ) against ωB97M-V": {"on_each_member's_sign": {"agree": 3, "disagree": 0}, "on_each_pair's_order": {"agree": 2, "disagree": 0, "too_close_to_tell": 1}, "mean_difference": 0.0, "mean_absolute_difference_as_percent_of_the_mean_size": 11.5, "mean_absolute_difference_in_changes_between_members_as_percent_of_their_mean_size": 27.8}, "r²SCAN-D4 against ωB97M-V": {"on_each_member's_sign": {"agree": 3, "disagree": 0}, "on_each_pair's_order": {"agree": 2, "disagree": 0, "too_close_to_tell": 1}, "mean_difference": -0.113, "mean_absolute_difference_as_percent_of_the_mean_size": 65.4, "mean_absolute_difference_in_changes_between_members_as_percent_of_their_mean_size": 22.2}, "LC-ωPBE-D3(BJ) against ωB97M-V": {"on_each_member's_sign": {"agree": 3, "disagree": 0}, "on_each_pair's_order": {"agree": 2, "disagree": 0, "too_close_to_tell": 1}, "mean_difference": -0.113, "mean_absolute_difference_as_percent_of_the_mean_size": 65.4, "mean_absolute_difference_in_changes_between_members_as_percent_of_their_mean_size": 38.9}, "CCSD(T) against ωB97M-V": {"on_each_member's_sign": {"agree": 3, "disagree": 0}, "on_each_pair's_order": {"agree": 2, "disagree": 0, "too_close_to_tell": 1}, "mean_difference": 0.04, "mean_absolute_difference_as_percent_of_the_mean_size": 23.1, "mean_absolute_difference_in_changes_between_members_as_percent_of_their_mean_size": 33.3}}}]}